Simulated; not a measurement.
{"subject": "A step of wet etching: the Ge–Ge bond of GeH(OH)₂–GeH₃, attacked in water by OH⁻, with 3 further water molecules", "context": "The cluster is a free molecule that stands for one site of germanium, with no lattice to hold it. The etchant is met in TMAH, KOH and ammonia baths. Clusters and etchants are crossed systematically, so this needn't be a workable etch, and one step's rate isn't a film's etch rate.", "cluster_smiles": "[OH][GeH:1]([OH])[GeH3:2]", "etchant_smiles": "[OH-:3]", "numbered_atoms": "1 is the centre, 2 leaves it, and 3 or an atom like it attacks. Protons on N, O, S and halogens are free to move, so the names are of the starting forms.", "total_charge": -1, "method": {"search": "A learned potential (OrbMol-v2), with a correction for the solvent that we fitted to DFT, searched at random for the complexes, intermediates and saddles, with protons passing directly or by way of the other molecules. It kept only paths on which the named etchant breaks the named bond, though a water may bind the centre too, and which leave the cluster's other bonds whole. So an attack by another of the molecules, on another bond or on a capping group may be faster. Most of that search ran on a quicker network that we taught to copy the potential, which then refined the lowest. All structures are closed shells, so no path by way of radicals, or of the solid's own electrons and holes, was searched.", "structures_and_vibrations": "B3LYP-D4 in PySCF, in a C-PCM continuum of water with SMD's radii (but at least 2 Å for metals), then converged the lowest candidates, followed each saddle downhill to both its ends by relaxations in short steps, and gave the vibrations, by differences of its forces. Its basis is def2-SVP on H to F, and def2-TZVP on heavier atoms without the main groups' f functions, with diffuse functions on N, chalcogens and halogens. Every structure, vibration and energy here is from DFT or beyond. ", "energies": "Final energies are single points by PySCF, in the def2-TZVPD basis with density fitting, in SMD's continuum of water at 25 °C, with SMD18's radii for Br and I and at least 2 Å for each metal. Elements past Kr have def2's scalar-relativistic core potentials, and there is no other relativity, no spin–orbit coupling and no counterpoise correction. The second continuum is C-PCM, with 1.2 times the van der Waals radii (1.32 Å for H, and at least 2.4 Å for metals) and no surface tensions. The values in a vacuum are on the same structures. There most ions with two or more negative charges don't bind their last electrons, which only the basis holds in. CCSD(T) is a composite estimate of its basis limit in a vacuum, with ωB97M-V's solvation energy added: Hartree–Fock in quadruple zeta, MP2's correlation extrapolated from triple and quadruple zeta (both by PySCF), and Psi4's DLPNO-CCSD(T) less its local MP2 in triple zeta, with its normal cut-offs, but for a tight one on pairs and looser ones on triples. The bases are jun-cc-pV(n+d)Z for H, B to F and Al to Cl, cc-pwCVnZ for the d block, and aug-cc-pwCVnZ less its highest diffuse shell for the heavier p block, with core potentials from Cu on. The d block's outer cores and the heavier p block's d shells are correlated, and other cores are frozen. On 14 small reactions of ours, the local approximation was 0.014 eV (0.6% of their mean size) from canonical CCSD(T) on average, and at most 0.04 eV (3%), and bound every complex a little too weakly. ωB97M-V was repeated in def2-QZVPPD, as a check of the basis. Psi4 repeated ωB97M-V as a second code, with PCMSolver's IEF-PCM on the same spheres, in the median of five tilings. It began from PySCF's orbitals in a small basis, and took from PySCF SMD's surface tensions and any core potentials' integrals.", "charges_and_bond_orders": "Charges, Wiberg's bond orders (both in intrinsic atomic orbitals) and frontier levels are ωB97M-V's in SMD. Atoms are numbered by their lines in that point's own structure, and angles are in degrees.", "free_energies": "A free energy adds to each method's energy the zero-point and thermal terms of a rigid rotor and harmonic oscillator, with Grimme's free-rotor entropy for soft modes, at 1 mol/L. Each state is the lowest arrangement that was found for it, with no symmetry number or entropy of conformers, so values are for one bond. Changes of conformer and of hydrogen bonds, the moves of protons away from an intermediate's centre or within the reactants' and products' complexes, and a metal's uptake of water are all taken to be fast.", "barriers_and_rates": "The barrier is the largest rise in free energy along the path, from the separate reactants, their complex, or any intermediate that is reached before that rise's top. B3LYP-D4, with estimated thermal terms, judges which minima off the path are so reached. But where such a minimum seemed deep enough to raise the barrier, and its way in lay within about 30 kJ/mol of that top, ωB97M-V at 25 °C settles it for all methods. Every method's barrier is along the path that is lowest by ωB97M-V, which needn't be its own lowest. Rates are Eyring's, with no tunnelling or recrossing. The continuum is that of pure water at 25 °C at every temperature, which is a rough stand-in for a hot or concentrated bath, and its own entropy is counted in the energy. Bringing molecules together costs a gas's entropy here, so a barrier from the separate reactants probably grows too fast with temperature, by roughly 15 kJ/mol in 100 K, and these rates give no reliable activation energy."}, "known_errors": "These calculations missed their check against measurements, in every method. On 31 measured rates of molecules in water, ωB97M-V's barriers are 13 kJ/mol (17%) off on average, which is over a hundredfold in rate. It orders 49 of 53 clearly different pairs of molecules' rates rightly, but its differences are about as far off as the measured ones are large. Against 19 etch rates of Si, Ge and their compounds, each taken as one site's barrier, it's 27 kJ/mol (30%) off, and orders only 16 of 21 clear pairs rightly, so it doesn't predict selectivities. Its 22 activation energies are 30 kJ/mol (51%) too low on average. No molecule tested an oxidation, fluoride's attack on Si, or any bond of Si or Ge but Si–O, and nothing tested HfO₂, ZrO₂, a low-k film or any III–V compound but AlN. For bonds of Ge, ωB97M-V rightly makes SiGe slower than Si in TMAH, but with a barrier 40 kJ/mol (46%) too high. That of Ge in H₂O₂ is 57 (83%) too high, which wrongly makes it slower than Si there, though it really etches far faster. Water's own path also runs in such a bath, so a barrier above water's doesn't mean that this etchant slows the step. In our own tests, three new searches in place of the one, with an earlier and less thorough way of following them up, moved 102 barriers by 4 kJ/mol (6%) on average, 13 of them by over 10, and by at most 26. Converging and vibrating the structures again in a triple-zeta basis on every atom moved 21 smaller cases' barriers by 1.2 kJ/mol (1.4%) on average, and by at most 4. The forces leave out the grid's response. Adding it, on a finer grid, moved 34 structures' free energies by 0.3 kJ/mol on average (0.4% of a typical barrier), and by at most 3.", "separate_reactants": {"about": "The zero of every level is the cluster alone at 1 mol/L, and the etchant together with its waters at 1 mol/L, each in the continuum.", "cluster": {"centre": "Ge2", "centre's_charge": 1.05, "centre's_neighbours": [{"atoms": "Ge2–Ge4", "group": "GeH₃, which leaves", "length_ang": 2.439, "bond_order": 0.94, "charge": 0.25}, {"atoms": "Ge2–O1", "group": "OH", "length_ang": 1.823, "bond_order": 0.74, "charge": -0.89, "hydrogen_bonds_accepted": 0, "angle_from_the_leaving_atom": 111}, {"atoms": "Ge2–O3", "group": "OH", "length_ang": 1.823, "bond_order": 0.74, "charge": -0.89, "hydrogen_bonds_accepted": 0, "angle_from_the_leaving_atom": 111}, {"atoms": "Ge2–H6", "group": "H", "length_ang": 1.534, "bond_order": 0.93, "charge": -0.1, "angle_from_the_leaving_atom": 121}], "highest_filled_eV": -9.793, "lowest_empty_eV": 1.009}, "etchant_with_its_waters": {"molecules": "OH⁻ + 3 H₂O", "highest_filled_eV": -9.85}}, "mechanism": "associative: the centre takes a new group, and the bond breaks afterwards", "lowest_path_found": [{"point": "the reactants' complex", "molecules": "Ge₂H₅O₂⁻ + 4 H₂O", "free_energy_at_25_C_kJ_per_mol": {"ωB97M-V": 19.3, "PBE0-D3(BJ)": 14.6, "r²SCAN-D4": 9.3, "LC-ωPBE-D3(BJ)": 22.9, "ωB97M-V in C-PCM": 8.1}, "energy_without_thermal_terms_by_ωB97M-V_kJ_per_mol": -51.6, "centre": "Ge2", "centre's_charge": 1.01, "centre's_neighbours": [{"atoms": "Ge2–Ge4", "group": "GeH₃, which leaves", "length_ang": 2.445, "bond_order": 0.92, "charge": 0.21}, {"atoms": "Ge2–O1", "group": "OH", "length_ang": 1.847, "bond_order": 0.68, "charge": -0.89, "hydrogen_bonds_accepted": 1, "angle_from_the_leaving_atom": 107}, {"atoms": "Ge2–O3", "group": "O", "length_ang": 1.758, "bond_order": 0.94, "charge": -1.03, "hydrogen_bonds_accepted": 2, "angle_from_the_leaving_atom": 111}, {"atoms": "Ge2–H10", "group": "H", "length_ang": 1.549, "bond_order": 0.9, "charge": -0.13, "angle_from_the_leaving_atom": 116}]}, {"point": "saddle 1", "what": "Between the two ends of its descents, Ge2–O5 forms.", "unstable_mode_per_cm": "104i", "that_mode_mostly_changes": ["Ge2–O5"], "free_energy_at_25_C_kJ_per_mol": {"ωB97M-V": 36.7, "PBE0-D3(BJ)": 36.8, "r²SCAN-D4": 31.5, "LC-ωPBE-D3(BJ)": 40.6, "ωB97M-V in C-PCM": 31.0}, "energy_without_thermal_terms_by_ωB97M-V_kJ_per_mol": -29.4, "centre": "Ge2", "centre's_charge": 1.04, "centre's_neighbours": [{"atoms": "Ge2–Ge4", "group": "GeH₃, which leaves", "length_ang": 2.439, "bond_order": 0.94, "charge": 0.25}, {"atoms": "Ge2–O1", "group": "OH", "length_ang": 1.828, "bond_order": 0.73, "charge": -0.9, "hydrogen_bonds_accepted": 0, "angle_from_the_leaving_atom": 110}, {"atoms": "Ge2–O3", "group": "OH", "length_ang": 1.819, "bond_order": 0.73, "charge": -0.88, "hydrogen_bonds_accepted": 1, "angle_from_the_leaving_atom": 113}, {"atoms": "Ge2–O5", "group": "OH", "length_ang": 3.266, "bond_order": 0.05, "charge": -0.99, "hydrogen_bonds_accepted": 2, "angle_from_the_leaving_atom": 75}, {"atoms": "Ge2–H10", "group": "H", "length_ang": 1.536, "bond_order": 0.91, "charge": -0.11, "angle_from_the_leaving_atom": 120}]}, {"point": "intermediate 1", "what": "an adduct", "molecules": "Ge₂H₇O₃⁻ + 3 H₂O", "free_energy_at_25_C_kJ_per_mol": {"ωB97M-V": 26.7, "PBE0-D3(BJ)": 32.7, "r²SCAN-D4": 23.6, "LC-ωPBE-D3(BJ)": 37.1, "ωB97M-V in C-PCM": 13.5}, "energy_without_thermal_terms_by_ωB97M-V_kJ_per_mol": -51.3, "centre": "Ge2", "centre's_charge": 1.03, "centre's_neighbours": [{"atoms": "Ge2–Ge4", "group": "GeH₃, which leaves", "length_ang": 2.44, "bond_order": 0.92, "charge": 0.22}, {"atoms": "Ge2–O1", "group": "OH", "length_ang": 1.865, "bond_order": 0.65, "charge": -0.86, "hydrogen_bonds_accepted": 1, "angle_from_the_leaving_atom": 115}, {"atoms": "Ge2–O3", "group": "OH", "length_ang": 1.984, "bond_order": 0.49, "charge": -0.91, "hydrogen_bonds_accepted": 1, "angle_from_the_leaving_atom": 95}, {"atoms": "Ge2–O7", "group": "OH", "length_ang": 1.996, "bond_order": 0.49, "charge": -0.92, "hydrogen_bonds_accepted": 1, "angle_from_the_leaving_atom": 95}, {"atoms": "Ge2–H10", "group": "H", "length_ang": 1.543, "bond_order": 0.88, "charge": -0.14, "angle_from_the_leaving_atom": 126}]}, {"point": "saddle 2", "what": "Between the two ends of its descents, Ge2–Ge4 breaks.", "unstable_mode_per_cm": "96i", "that_mode_mostly_changes": ["Ge2–Ge4"], "free_energy_at_25_C_kJ_per_mol": {"ωB97M-V": 63.6, "PBE0-D3(BJ)": 66.8, "r²SCAN-D4": 61.9, "LC-ωPBE-D3(BJ)": 84.4, "ωB97M-V in C-PCM": 43.4}, "energy_without_thermal_terms_by_ωB97M-V_kJ_per_mol": -6.5, "centre": "Ge2", "centre's_charge": 1.39, "centre's_neighbours": [{"atoms": "Ge2–Ge4", "group": "GeH₃, which leaves", "length_ang": 3.165, "bond_order": 0.27, "charge": -0.33}, {"atoms": "Ge2–O1", "group": "OH", "length_ang": 1.81, "bond_order": 0.74, "charge": -0.92, "hydrogen_bonds_accepted": 0, "angle_from_the_leaving_atom": 180}, {"atoms": "Ge2–O3", "group": "OH", "length_ang": 1.821, "bond_order": 0.7, "charge": -0.84, "hydrogen_bonds_accepted": 1, "angle_from_the_leaving_atom": 82}, {"atoms": "Ge2–O8", "group": "OH", "length_ang": 1.821, "bond_order": 0.7, "charge": -0.84, "hydrogen_bonds_accepted": 1, "angle_from_the_leaving_atom": 82}, {"atoms": "Ge2–H10", "group": "H", "length_ang": 1.526, "bond_order": 0.87, "charge": -0.1, "angle_from_the_leaving_atom": 79}]}, {"point": "intermediate 2", "what": "an intermediate with the bond broken and a new group on the centre", "molecules": "GeH₄O₃ + GeH₃⁻ + 3 H₂O", "free_energy_at_25_C_kJ_per_mol": {"ωB97M-V": 48.1, "PBE0-D3(BJ)": 51.6, "r²SCAN-D4": 45.1, "LC-ωPBE-D3(BJ)": 69.6, "ωB97M-V in C-PCM": 32.6}, "energy_without_thermal_terms_by_ωB97M-V_kJ_per_mol": -22.5, "centre": "Ge2", "centre's_charge": 1.48, "centre's_neighbours": [{"atoms": "Ge2–Ge4", "group": "GeH₃, which leaves", "length_ang": 4.399, "bond_order": 0, "charge": -0.39}, {"atoms": "Ge2–O1", "group": "OH", "length_ang": 1.785, "bond_order": 0.79, "charge": -0.9, "hydrogen_bonds_accepted": 0, "angle_from_the_leaving_atom": 66}, {"atoms": "Ge2–O3", "group": "OH", "length_ang": 1.789, "bond_order": 0.78, "charge": -0.9, "hydrogen_bonds_accepted": 0, "angle_from_the_leaving_atom": 125}, {"atoms": "Ge2–O8", "group": "OH", "length_ang": 1.801, "bond_order": 0.73, "charge": -0.86, "hydrogen_bonds_accepted": 1, "angle_from_the_leaving_atom": 44}, {"atoms": "Ge2–H10", "group": "H", "length_ang": 1.522, "bond_order": 0.9, "charge": -0.1, "angle_from_the_leaving_atom": 125}], "imaginary_modes_counted_as_real_per_cm": ["21i"]}, {"point": "saddle 3", "what": "Between the two ends of its descents, H20 moves from O8 to Ge4.", "unstable_mode_per_cm": "1367i", "that_mode_mostly_changes": ["O8–H20", "Ge4–H20"], "free_energy_at_25_C_kJ_per_mol": {"ωB97M-V": 74.9, "PBE0-D3(BJ)": 71.9, "r²SCAN-D4": 57.7, "LC-ωPBE-D3(BJ)": 86.5, "ωB97M-V in C-PCM": 60.3}, "energy_without_thermal_terms_by_ωB97M-V_kJ_per_mol": 14.0, "centre": "Ge2", "centre's_charge": 1.44, "centre's_neighbours": [{"atoms": "Ge2–Ge4", "group": "GeH₄, which leaves", "length_ang": 4.219, "bond_order": 0, "charge": -0.06}, {"atoms": "Ge2–O1", "group": "OH", "length_ang": 1.809, "bond_order": 0.74, "charge": -0.92, "hydrogen_bonds_accepted": 0, "angle_from_the_leaving_atom": 126}, {"atoms": "Ge2–O3", "group": "OH", "length_ang": 1.805, "bond_order": 0.74, "charge": -0.92, "hydrogen_bonds_accepted": 0, "angle_from_the_leaving_atom": 70}, {"atoms": "Ge2–O8", "group": "O", "length_ang": 1.76, "bond_order": 0.87, "charge": -0.97, "hydrogen_bonds_accepted": 2, "angle_from_the_leaving_atom": 40}, {"atoms": "Ge2–H10", "group": "H", "length_ang": 1.53, "bond_order": 0.89, "charge": -0.12, "angle_from_the_leaving_atom": 127}], "other_changing_bonds": [{"atoms": "Ge4–H20", "length_ang": 1.786, "bond_order": 0.61}, {"atoms": "O8–H20", "length_ang": 1.31, "bond_order": 0.33}]}, {"point": "the products' complex", "molecules": "GeH₃O₃⁻ + GeH₄ + 3 H₂O", "free_energy_at_25_C_kJ_per_mol": {"ωB97M-V": -2.7, "PBE0-D3(BJ)": 6.0, "r²SCAN-D4": -5.0, "LC-ωPBE-D3(BJ)": 1.9, "ωB97M-V in C-PCM": 1.9}, "energy_without_thermal_terms_by_ωB97M-V_kJ_per_mol": -61.6, "centre": "Ge2", "centre's_charge": 1.43, "centre's_neighbours": [{"atoms": "Ge2–Ge4", "group": "GeH₄, which leaves", "length_ang": 4.896, "bond_order": 0, "charge": 0.4}, {"atoms": "Ge2–O1", "group": "OH", "length_ang": 1.826, "bond_order": 0.69, "charge": -0.91, "hydrogen_bonds_accepted": 0}, {"atoms": "Ge2–O3", "group": "OH", "length_ang": 1.81, "bond_order": 0.73, "charge": -0.93, "hydrogen_bonds_accepted": 0}, {"atoms": "Ge2–O5", "group": "O", "length_ang": 1.733, "bond_order": 0.98, "charge": -1.04, "hydrogen_bonds_accepted": 2}, {"atoms": "Ge2–H10", "group": "H", "length_ang": 1.534, "bond_order": 0.87, "charge": -0.14}]}], "barrier": {"at_25_C_kJ_per_mol": {"ωB97M-V": 74.9, "PBE0-D3(BJ)": 71.9, "r²SCAN-D4": 61.9, "LC-ωPBE-D3(BJ)": 86.5, "ωB97M-V in C-PCM": 60.3}, "range_over_the_methods_kJ_per_mol": 26.2, "that_range_as_percent_of_ωB97M-V's_barrier": 35, "by_ωB97M-V_it_runs": "from the separate reactants to saddle 3", "its_parts_by_ωB97M-V_kJ_per_mol": {"energy_in_a_vacuum": -79.3, "the_continuum": 93.3, "zero_point_energy": 2.1, "thermal_enthalpy": -4.4, "minus_T_times_entropy": 63.2}, "the_same_rise_by_the_structures'_B3LYP-D4_kJ_per_mol": 82.4, "the_same_rise_in_repeats_kJ_per_mol": {"ωB97M-V/def2-QZVPPD": 76.2, "ωB97M-V by Psi4": 74.5}}, "rates": [{"celsius": 25, "barrier_by_ωB97M-V_kJ_per_mol": 74.9, "log10_of_the_rate_per_second_with_1_mol_per_L_of_etchant": {"ωB97M-V": -0.3, "PBE0-D3(BJ)": 0.2, "r²SCAN-D4": 2.0, "LC-ωPBE-D3(BJ)": -2.4, "ωB97M-V in C-PCM": 2.2}, "log10_of_the_dilute_rate_constant_from_the_separate_reactants_by_ωB97M-V_L_per_mol_s": -0.3}, {"celsius": 80, "barrier_by_ωB97M-V_kJ_per_mol": 86.3, "log10_of_the_rate_per_second_with_1_mol_per_L_of_etchant": {"ωB97M-V": 0.1, "PBE0-D3(BJ)": 0.5, "r²SCAN-D4": 2.1, "LC-ωPBE-D3(BJ)": -1.6, "ωB97M-V in C-PCM": 2.3}}], "net_reaction": {"about": "That bond's reaction with the neutral reagent, between separate molecules in the continuum with no explicit water, each at 1 mol/L but for water, which is pure. Against eight measured equilibria, ωB97M-V's net reactions are 28 kJ/mol (109%) too favourable for the four in which HF replaces a borate's OH, and 6 (47%) off on average for the rest.", "smiles": "O + [OH][GeH]([OH])[GeH3] >> [GeH4] + [OH][GeH]([OH])[OH]", "free_energy_at_25_C_kJ_per_mol": {"ωB97M-V": -21.0, "PBE0-D3(BJ)": -9.7, "r²SCAN-D4": -20.6, "LC-ωPBE-D3(BJ)": -18.1, "CCSD(T)": -17.3, "ωB97M-V in C-PCM": -26.0}, "energy_without_thermal_terms_by_ωB97M-V_kJ_per_mol": -4.1}, "starts_in_the_search": 9275, "doubts": ["Some of these results are doubtful; see the notes after them."], "series": ["Ge–GeH₃, with H or OH on the centre, in which what changes is the number of OH groups on the centre", "GeH(OH)₂–GeH₃ with each etchant"], "structures_ang": {"the separate cluster": ["O -1.047 -1.792 -0.688", "Ge -0.960 -0.060 -0.128", "O -1.459 -0.061 1.626", "Ge 1.295 0.834 -0.391", "H -0.234 -2.281 -0.481", "H -2.161 0.590 -0.828", "H -0.713 -0.266 2.212", "H 1.329 2.286 0.114", "H 2.259 -0.032 0.440", "H 1.692 0.783 -1.876"], "the reactants' complex": ["O -0.650 0.083 1.578", "Ge -0.102 -1.361 0.563", "O -0.270 -0.961 -1.140", "Ge 2.231 -1.799 1.147", "O 1.186 1.100 -1.689", "O -3.148 0.850 0.644", "O 1.078 2.145 0.817", "O -2.571 -0.071 -1.938", "H -0.062 0.854 1.394", "H -1.116 -2.444 1.009", "H 0.633 0.256 -1.500", "H 3.112 -0.601 0.736", "H 2.404 -2.025 2.664", "H 2.758 -3.052 0.414", "H 2.074 0.782 -1.909", "H -3.039 0.575 -0.295", "H -2.280 0.609 1.045", "H 0.629 3.001 0.752", "H 1.161 1.826 -0.121", "H -2.366 0.662 -2.538", "H -1.662 -0.427 -1.635"], "saddle 1": ["O -1.890 0.721 -2.638", "Ge -0.656 0.323 -1.350", "O -1.619 0.563 0.175", "Ge 1.247 1.840 -1.516", "O 1.435 -0.648 0.963", "O 0.165 1.208 2.124", "O -2.222 -2.001 1.135", "O 0.375 -2.963 0.818", "H -2.015 1.678 -2.729", "H -0.465 -1.185 -1.577", "H -1.036 0.882 0.915", "H 1.364 2.695 -0.244", "H 2.541 1.032 -1.719", "H 1.033 2.765 -2.731", "H 2.266 -0.465 0.503", "H 0.566 2.061 1.903", "H 0.766 0.495 1.659", "H -1.325 -2.403 1.050", "H -2.089 -1.081 0.812", "H 0.700 -3.466 1.579", "H 0.858 -2.051 0.866"], "intermediate 1": ["O -0.389 0.584 1.216", "Ge -0.552 -0.536 -0.266", "O 0.926 -1.613 0.501", "Ge -2.233 -2.290 -0.046", "O 1.824 2.091 0.543", "O -0.104 2.920 -1.462", "O -1.785 0.787 -1.112", "O 3.201 -0.309 0.061", "H -1.091 1.253 1.174", "H 0.365 -0.314 -1.487", "H 0.751 -1.878 1.416", "H -1.960 -3.176 1.191", "H -3.654 -1.699 0.092", "H -2.232 -3.213 -1.286", "H 2.430 1.350 0.314", "H -0.765 2.190 -1.339", "H 0.628 2.679 -0.857", "H -2.601 0.915 -0.605", "H 1.039 1.611 0.901", "H 2.375 -0.840 0.279", "H 3.827 -0.512 0.771"], "saddle 2": ["O 0.510 -0.639 2.096", "Ge 1.210 -0.438 0.438", "O 0.069 -1.535 -0.463", "Ge 2.443 -0.080 -2.455", "O -2.202 0.072 2.227", "O -2.625 -1.549 0.009", "O -1.536 2.450 0.948", "O 0.849 1.333 0.214", "H -0.444 -0.397 2.157", "H 2.646 -0.887 0.687", "H 0.286 -1.491 -1.410", "H 2.697 1.312 -3.187", "H 3.970 -0.527 -2.384", "H 2.075 -0.896 -3.773", "H -2.070 0.960 1.821", "H -2.875 -2.459 0.229", "H -1.655 -1.589 -0.184", "H -0.653 2.092 0.682", "H -1.339 3.180 1.555", "H 1.121 1.593 -0.683", "H -2.475 -0.504 1.476"], "intermediate 2": ["O -0.536 -2.388 -0.083", "Ge 1.150 -1.970 0.327", "O 2.083 -1.581 -1.149", "Ge -1.869 0.665 2.142", "O -1.620 -0.275 -1.443", "O 0.867 0.696 -2.174", "O 1.753 1.883 0.084", "O 1.162 -0.479 1.339", "H -0.980 -1.648 -0.576", "H 1.815 -3.152 1.019", "H 1.705 -0.799 -1.618", "H -2.368 1.968 2.927", "H -2.586 1.093 0.764", "H -3.095 -0.248 2.620", "H -1.939 0.289 -0.713", "H 1.187 1.278 -1.437", "H 1.080 1.155 -3.001", "H 1.584 1.045 0.584", "H 1.141 2.528 0.471", "H 0.249 -0.211 1.663", "H -0.784 0.151 -1.749"], "saddle 3": ["O -0.954 -0.596 2.630", "Ge 0.327 -1.460 1.689", "O -0.495 -2.408 0.392", "Ge 1.806 -0.309 -2.090", "O -1.906 1.319 0.800", "O -1.827 -0.564 -1.214", "O 0.628 2.223 0.850", "O 1.443 -0.297 0.983", "H -1.388 0.093 2.078", "H 0.948 -2.479 2.647", "H -0.971 -1.804 -0.229", "H 2.817 0.704 -2.740", "H 2.204 -1.638 -2.829", "H 0.494 0.066 -2.883", "H -1.032 1.795 0.777", "H -1.902 0.162 -0.550", "H -1.139 -0.263 -1.832", "H 0.952 2.536 -0.008", "H 0.968 1.279 0.924", "H 1.615 -0.353 -0.315", "H -2.587 1.997 0.922"], "the products' complex": ["O 0.918 0.390 -2.332", "Ge -0.905 0.351 -2.234", "O -1.380 -1.395 -2.180", "Ge 2.145 -0.369 1.527", "O -1.458 1.226 -0.844", "O 0.156 2.995 0.266", "O -1.820 -0.045 1.384", "O -1.113 -2.458 0.385", "H 1.318 0.370 -1.447", "H -1.363 0.836 -3.615", "H -1.262 -1.791 -1.282", "H 3.502 -0.474 2.246", "H 1.058 0.046 2.533", "H 1.790 -1.729 0.903", "H 2.246 0.691 0.415", "H -0.438 2.316 -0.182", "H 0.920 2.482 0.568", "H -1.671 0.460 0.511", "H -1.117 0.264 1.975", "H -1.358 -1.606 0.837", "H -0.166 -2.563 0.565"]}, "notes_on_the_results": {"doubts": ["For the products' complex: Psi4's energy in water changes by 0.07 eV on another tiling of its cavity."]}, "run_times": ["search by a learned potential (OrbMol-v2) plus a model of solvation, 2 runs (11 to 21 atoms): 298 to 1,064 s each on 16 vCPUs (AMD EPYC).", "convergence of saddles, with the descents to their ends, by B3LYP-D4 in C-PCM water, in PySCF, 3 runs (21 atoms): 433 to 550 s each on 8 vCPUs (AMD EPYC).", "relaxation of the lowest candidates by B3LYP-D4 in C-PCM water, in PySCF, 4 runs (21 atoms): 314 to 440 s each on 8 vCPUs (AMD EPYC).", "vibrations by B3LYP-D4 in C-PCM water, in PySCF, 7 runs (21 atoms): 403 to 602 s each on 16 vCPUs (AMD EPYC).", "search by a learned potential (OrbMol-v2) plus a model of solvation, 4 runs (3 to 10 atoms): 10 to 240 s each on 4 vCPUs (AMD EPYC).", "relaxation of the lowest candidates by B3LYP-D4 in C-PCM water, in PySCF, 5 runs (3 to 11 atoms): 17 to 159 s each on 4 vCPUs (AMD EPYC).", "vibrations by B3LYP-D4 in C-PCM water, in PySCF, 5 runs (3 to 11 atoms): 7 to 172 s each on 4 vCPUs (AMD EPYC).", "def2-TZVPD single points in PySCF, in four functionals in SMD water, and in ωB97M-V also in C-PCM and a vacuum, 12 runs (3 to 21 atoms): 18 to 543 s each on 4 vCPUs (AMD EPYC, Intel Xeon).", "ωB97M-V/def2-QZVPPD single point in SMD water, in PySCF, 7 runs (21 atoms): 239 to 299 s each on 8 vCPUs (AMD EPYC, Intel Xeon).", "ωB97M-V/def2-QZVPPD single point in SMD water, in PySCF, 2 runs (10 to 11 atoms): 61 to 66 s each on 4 vCPUs (AMD EPYC)."]}